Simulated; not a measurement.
{"formula": "Ca2Al2O5", "space_group": "Ima2", "property": "shifts of the vibrations at Γ with pressure", "method": {"name": "harmonic modes at Γ, from force constants by perturbation theory in r²SCAN, in cells with 2% less and more volume, with the shape and atoms relaxed", "program": "The DFT code, with our own scripts for the modes and their slopes", "known_error": "In our tests on 14 insulators without moments, half of 62 measured slopes, all under 10 cm⁻¹ per GPa, were met within 0.4, and nine in ten within 1.1."}, "notes": ["A Grüneisen parameter is −d ln ν/d ln V, and a slope is that times the frequency over the bulk modulus, both at zero pressure and 0 K.", "In our tests, two codes' Grüneisen parameters differed by up to 0.15 for lines above 170 cm⁻¹, and mostly by up to 0.4 for those from 90 to 150, and none under 90 was compared. For a line near 90 cm⁻¹ that pressure softens fast, they were −5.9 and −4.4.", "Polar modes are taken at their transverse frequencies.", "The remaining notes are on the crystal's structure and ground state.", "The measured crystal that matches it was made under high pressure, and may be only metastable at normal pressure.", "The gap in r²SCAN is typically 20 to 30% too narrow, by our tests."], "structure": {"cell": {"a": 14.376, "b": 5.403, "c": 5.227}, "sites": [["Ca", "8c", 0.1073, 0.0245, 0], ["Al", "4a", 0, 0, 0.4937], ["Al", "4b", 0.25, 0.5745, 0.043], ["O", "4b", 0.25, 0.6364, 0.3795], ["O", "8c", 0.0103, 0.7477, 0.2448], ["O", "8c", 0.1412, 0.0561, 0.4794]], "relaxed_in": "r²SCAN", "starting_structure": "a measured one from the Crystallography Open Database"}, "values": {"highest_mode_slope_cm-1_per_GPa": 6.0, "highest_mode_gruneisen_parameter": 1.13, "least_gruneisen_parameter_of_modes_from_50_cm-1": 0.46, "modes": [{"frequency_cm-1": 161, "symmetry": "B1", "allowed_in": "Raman and infrared", "gruneisen_parameter": 3.3, "slope_cm-1_per_GPa": 3.4, "kinetic_energy_and_motion": "Ca 87%"}, {"frequency_cm-1": 395, "symmetry": "A1", "allowed_in": "Raman and infrared", "gruneisen_parameter": 0.87, "slope_cm-1_per_GPa": 2.2, "kinetic_energy_and_motion": "O 74%, Al 20%"}, {"frequency_cm-1": 446, "symmetry": "A1", "allowed_in": "Raman and infrared", "gruneisen_parameter": 1.1, "slope_cm-1_per_GPa": 3.2, "kinetic_energy_and_motion": "Al 51%, O 48%"}, {"frequency_cm-1": 463, "symmetry": "A1", "allowed_in": "Raman and infrared", "gruneisen_parameter": 0.67, "slope_cm-1_per_GPa": 2.0, "kinetic_energy_and_motion": "O 79%, Al 19%"}, {"frequency_cm-1": 474, "symmetry": "B2", "allowed_in": "Raman and infrared", "gruneisen_parameter": 0.46, "slope_cm-1_per_GPa": 1.4, "kinetic_energy_and_motion": "O 74%, Al 22%"}, {"frequency_cm-1": 508, "symmetry": "A1", "allowed_in": "Raman and infrared", "gruneisen_parameter": 0.78, "slope_cm-1_per_GPa": 2.5, "kinetic_energy_and_motion": "Al 57%, O 40%"}, {"frequency_cm-1": 639, "symmetry": "A1", "allowed_in": "Raman and infrared", "gruneisen_parameter": 2.15, "slope_cm-1_per_GPa": 8.9, "kinetic_energy_and_motion": "O 87%; stretches Al–O"}, {"frequency_cm-1": 750, "symmetry": "A1", "allowed_in": "Raman and infrared", "gruneisen_parameter": 0.81, "slope_cm-1_per_GPa": 3.9, "kinetic_energy_and_motion": "O 77%, Al 23%; stretches Al–O"}, {"frequency_cm-1": 769, "symmetry": "A1", "allowed_in": "Raman and infrared", "gruneisen_parameter": 1.04, "slope_cm-1_per_GPa": 5.2, "kinetic_energy_and_motion": "O 83%, Al 15%; stretches Al–O"}, {"frequency_cm-1": 824, "symmetry": "B1", "allowed_in": "Raman and infrared", "gruneisen_parameter": 1.13, "slope_cm-1_per_GPa": 6.0, "kinetic_energy_and_motion": "O 56%, Al 44%; stretches Al–O"}], "other_modes_as_cm-1_and_gruneisen_parameter": [[162, 2.3], [169, 3.2], [180, 3.67], [193, 1.7], [198, 1.76], [211, 1.4], [223, 3.0], [227, 3.2], [230, 2.07], [233, 1.09], [244, 0.9], [244, 2.9], [260, 0.81], [266, 1.7], [271, 2.37], [275, 1.59], [280, 1.36], [309, 1.61], [315, 1.85], [322, 1.8], [337, 1.84], [342, 0.98], [347, 1.44], [356, 1.11]], "bulk_modulus_GPa": 155, "percent_change_of_axes_for_1_percent_of_volume": {"a": 0.3, "b": 0.33, "c": 0.37}}, "ground_state": {"method": "r²SCAN", "program": "dft", "energy_above_hull_meV_per_atom": 0, "magnetic_order": "none"}, "notes_on_the_results": {"notes": ["17 more frequencies, from 385 to 823 cm⁻¹, aren't listed.", "A separate calculation of its harmonic spectrum, by frozen waves, found no imaginary mode at its own wavevectors."]}, "run_times": {"this_property": ["r²SCAN relaxation in a fixed cell, 6 runs (18 atoms, 200 k-points): from 16 s (4 steps) to 31 s (5 steps) on 16 vCPUs (AMD EPYC), summing to 2.5 min.", "r²SCAN DFPT Γ-point phonons with their ground state, 3 runs (18 atoms, 72 k-points): 2.1 to 6.0 min each on 16 vCPUs, summing to 10 min.", "Together these used 3.4 vCPU-hours."]}}